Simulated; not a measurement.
{"material": "amorphous Al₅₂P₂₇B₂₁ oxide", "nominal_atomic_percent": {"Al": 18.77, "B": 7.58, "O": 63.9, "P": 9.75}, "how_its_cells_were_made": "The learned potential PET-MAD-S 1.6 cooled 6 melts of about 100 atoms (starting temperature 3700 to 4100 K) at 100 to 110 K/ps, with its pressure corrected to DFT's, to 45% of their starting temperature, and then to 300 K in a few ps. VASP, in r²SCAN+rVV10 without spin, then relaxed each glass's atoms and volume at 0 K. Springs kept the hot anions from pairing. So fast a quench leaves more disorder than a real glass has, and the composition may really crystallise or unmix.", "cell": "Number 5 of 6. One cell's values scatter about the glass's.", "atoms_in_the_cell": {"Al": 18, "B": 8, "O": 64, "P": 10}, "structure": {"method": "A learned potential's quench, last relaxed in r²SCAN+rVV10 by our DFT code.", "cubic_cell_side_angstrom": 10.923, "positions_angstrom": {"Al": [[3.27, 3.07, 7.02], [8.75, 9.47, 3.63], [5.25, 3.8, 4.93], [10.89, 7.51, 2.2], [2.4, 7.56, 6.95], [0.05, 2.79, 7.05], [7.11, 5.19, 7.27], [2.52, 1.66, 4.96], [3.56, 3.66, 10.87], [5.12, 4.32, 2.04], [1.7, 1.38, 10.42], [7.96, 9.03, 8.89], [6.25, 1.72, 0.74], [7.88, 2.6, 6.17], [5.81, 8.75, 4.55], [2.15, 3.86, 2.59], [9.67, 5.18, 9.17], [9.88, 3.74, 4.3]], "B": [[3.53, 0.77, 8.42], [0.11, 4.71, 1.02], [10.12, 1.45, 9.11], [0.62, 3.52, 9.71], [5.31, 6.46, 4.08], [2.75, 1.31, 2.07], [6.78, 6.5, 2.06], [6.22, 10.32, 2.39]], "O": [[9.84, 8.24, 3.34], [7.69, 8.29, 10.39], [4.09, 4.97, 9.76], [9.58, 3.12, 5.95], [3.2, 8.92, 6.26], [6.61, 1.74, 9.93], [5.14, 3.08, 0.7], [7.68, 8.62, 5.0], [7.57, 10.15, 2.61], [1.67, 2.61, 6.36], [3.48, 0.33, 5.54], [4.21, 10.6, 7.84], [0.06, 2.09, 10.01], [6.24, 7.04, 3.22], [7.88, 7.18, 1.62], [3.4, 6.89, 8.25], [0.16, 3.94, 8.4], [10.72, 5.2, 4.69], [7.8, 6.27, 5.97], [1.71, 6.35, 5.88], [9.55, 10.85, 4.5], [2.09, 4.62, 4.14], [9.93, 8.03, 0.6], [5.91, 3.14, 3.33], [5.73, 5.88, 8.09], [4.86, 5.17, 3.87], [7.53, 1.67, 7.58], [5.74, 0.25, 1.42], [2.02, 3.26, 9.97], [6.59, 3.88, 6.1], [7.09, 10.51, 8.8], [9.7, 9.08, 8.58], [3.99, 2.03, 8.18], [6.29, 5.42, 1.47], [10.9, 0.03, 2.48], [3.74, 4.69, 7.26], [8.71, 6.04, 10.43], [5.5, 9.83, 5.92], [0.73, 3.67, 1.66], [7.61, 2.15, 1.89], [7.57, 1.84, 4.54], [10.69, 5.83, 1.63], [3.94, 2.81, 5.4], [1.05, 0.63, 4.7], [0.95, 8.4, 7.54], [5.33, 9.64, 3.18], [2.46, 10.9, 2.29], [8.33, 3.95, 3.5], [10.83, 4.51, 10.54], [8.92, 1.04, 9.64], [8.38, 4.53, 8.19], [2.71, 2.18, 3.15], [3.39, 4.51, 1.57], [2.85, 1.83, 0.83], [10.41, 2.19, 3.6], [1.21, 8.81, 1.77], [0.97, 10.85, 0.27], [2.47, 0.5, 9.17], [10.41, 1.34, 7.82], [5.0, 7.25, 5.1], [9.69, 7.96, 6.34], [7.44, 8.16, 7.46], [10.34, 6.62, 8.35], [1.25, 6.91, 3.47]], "P": [[4.09, 10.15, 6.37], [7.43, 2.71, 3.28], [8.63, 7.35, 0.26], [10.45, 8.01, 7.79], [10.7, 0.71, 3.9], [4.25, 5.62, 8.39], [1.21, 5.84, 4.53], [7.5, 1.03, 8.95], [8.13, 7.73, 6.19], [1.17, 10.28, 1.64]]}}, "density": {"method": "The volume that VASP's r²SCAN+rVV10 gave after the learned potential's quench.", "known_error": "It was 4% from the measured density (root mean square) in 45 oxide glasses and dense films.", "g_per_cm3": 2.43}, "thermal_conductivity": {"method": "Calculated by the harmonic theory of Allen and Feldman, in r²SCAN+rVV10 without spin, by our plane-wave PAW DFT code. That relaxed the cell's atoms again at its volume, to 0.003 eV/Å, and found its force constants by perturbation theory, at 500 eV and Γ. They were interpolated to 4×4×4 wavevectors, with the long-ranged forces of the Born charges. A mode's diffusivity sums its couplings to the others by the heat flux, and we gave that sum's delta function a Gaussian's standard deviation of 1.6 meV, which is four spacings of the lower half of the modes. The modes have Bose–Einstein statistics, and the structure is frozen at every temperature. Anharmonicity, the long free paths of sound waves, any electrons' heat and a film's interfaces are left out.", "known_error": "It usually reads low, and it failed its check on films. For about 55 bulk oxide glasses at room temperature, it gave a median 0.8 of the measured value, and 0.65 to 1.1 for eight in ten. About a quarter of those were measured as diffusivities, which we multiplied by our own heat capacities. For 19 oxide and nitride films the median was 0.8 too, but that range was 0.5 to 1.6, and it predicted the changes between one laboratory's films no better than assuming none. In–Zn and In–Ga–Zn oxides read 0.45 to 0.75, and no oxide of Hf or Zr could be checked. Other temperatures are nearly unchecked, and the cold values can be much lower still, as Si₃N₄'s was at 100 K.", "at_300_k_w_per_m_k": 0.772, "along_x_y_and_z_at_300_k_w_per_m_k": [0.718, 0.764, 0.835], "by_temperature_w_per_m_k": {"100 K": 0.387, "150 K": 0.536, "200 K": 0.641, "250 K": 0.716, "300 K": 0.772, "400 K": 0.848, "500 K": 0.895, "600 K": 0.926}}, "dielectric_response": {"method": "Perturbation theory in r²SCAN+rVV10 by our DFT code, on a shifted 2×2×2 mesh, with the ions' part from the harmonic modes at Γ. One soft mode can dominate that part in a cell.", "known_error": "These weren't themselves checked against measurements. In 356 oxide cells both constants were a median 2% above those of a method in VASP, whose static constant erred by about 25% against measured oxides. That one was 1.6 to 1.8 times too high for five of nine films with much La or Zr, and only 0.4 to 0.6 of the four highest measured constants, those of Nb₂O₅, SrTa₂O₆, LaLuO₃ and a bismuth borate.", "electronic_dielectric_constant": 2.3, "static_dielectric_constant": 4.95, "mean_born_charges_e": {"Al": 2.77, "B": 2.12, "O": -1.59, "P": 3.47}}, "run_times": ["r²SCAN+rVV10 relaxation, perturbation theory with a field and Allen–Feldman sums in our DFT code (100 atoms): 428 s on 16 vCPUs (AMD EPYC)."]}